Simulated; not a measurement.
{"formula": "DyMgPd", "space_group": "P-62m", "property": "plasma frequency and Fermi velocity", "method": {"name": "r²SCAN", "program": "Our DFT code and BoltzTraP2 26.3.1", "known_error": "In our tests on 28 metals, its plasma frequencies missed the measured ones by 13% in the median and were mostly too high, most of all in the magnets Fe and FeSn, at 1.7 and 2.6 times the measured."}, "notes": ["BoltzTraP2 interpolated the bands from 1472 irreducible k-points. The sums over the Fermi surface are at 300 K, without spin–orbit coupling. The plasma frequency is Drude's, unscreened. All electrons are taken to have one mean free path λ, which isn't calculated. Correlations that make electrons heavier are left out.", "The remaining notes are on the crystal's structure and ground state.", "Dy is calculated as trivalent, with its 4f electrons held in the core, so their moment and levels are left out. Its PAW file is pslibrary's, regenerated with an added f projector that was set by agreement with VASP."], "values": {"plasma_frequency_eV": 3.43, "rms_fermi_velocity_1e5_m_per_s": 3.37, "resistivity_times_mean_free_path_1e-16_ohm_m2": 16.3, "lowest_plasma_frequency_eV": 2.88, "highest_plasma_frequency_eV": 4.32, "resistivity_times_mean_free_path_along_best_axis_1e-16_ohm_m2": 10.4, "resistivity_times_mean_free_path_along_worst_axis_1e-16_ohm_m2": 22.8}, "structure": {"cell": {"a": 7.433, "c": 4.024}, "sites": [["Dy", "3f", 0.413, 0, 0], ["Mg", "3g", 0.7565, 0, 0.5], ["Pd", "1a", 0, 0, 0], ["Pd", "2d", "1/3", "2/3", 0.5]], "relaxed_in": "r²SCAN", "starting_structure": "a calculated one from the Materials Project"}, "ground_state": {"method": "r²SCAN", "program": "our DFT code", "energy_above_hull_meV_per_atom": 0, "magnetic_order_without_4f_moments": "none"}, "notes_on_the_results": {"notes": ["The plasma frequency is 2.88 eV in the ab plane and 4.32 along c, with a root mean square of 3.43. On their own k-mesh, these sums have 0.85 states per eV and atom at the Fermi level.", "The resistivity times λ is 22.8 × 10⁻¹⁶ Ω m² in the ab plane and 10.4 along c, with a harmonic mean of 16.3."]}, "run_times": {"this_property": ["Our DFT code, r²SCAN single point with band energies, 2 runs (9 atoms, 270 k-points): 33 s (bands at 108 k-points) and 34 s (bands at 56 k-points) on 4 vCPUs (AMD EPYC).", "Our DFT code, r²SCAN single point with band energies, 7 runs (9 atoms, 270 k-points): from 19 s (bands at 320 k-points) to 59 s (bands at 1,472 k-points) on 16 vCPUs (AMD EPYC), summing to 3.2 min.", "BoltzTraP2, band interpolation and Boltzmann transport, 5 runs (9 atoms, 7 bands): from 5 s (56 irreducible k-points) to 26 s (1,472 irreducible k-points) on 4 vCPUs (AMD EPYC), summing to 49 s.", "Together these used 59 vCPU-minutes."]}}